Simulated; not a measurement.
{"stack_from_the_bottom_up": "Ru(0001) | one sheet of 2H-TaS2 | Ru(0001)", "subject": "The electrical resistance and the adhesion of a thin crystalline layer between two conductors, as at the floor of a via in a chip's wiring.", "series": ["Conductors on both sides of one sheet of 2H-TaS2 (what changes is the conductor, and with it the match of the lattices)", "Liners between two crystals of Ru(0001) (what changes is the liner, which is one sheet, a film of about 1 nm, or a few such films)"], "method": {"structure": "Plane-wave PAW r²SCAN+rVV10 in our DFT code, at 0 K, with a smooth cutoff centred on 450 eV and no spin–orbit coupling. The slab has 157 atoms and 84 Å², with vacuum beyond it and a dipole correction. Its crystals share one plane lattice, at which each bulk was relaxed along the normal. Each lead's outer planes keep that bulk's spacing, and the upper ones move as one block. The rest was relaxed with 12 k-points in the plane and 0.2 eV of Gaussian smearing, without spin.", "search": "The learned potentials PET-MAD-XS and PET-MAD proposed forms, in 360 relaxations and short anneals. Those varied each crystal's translation and twin, and the number of each lead's atoms at its face (by whole formula units), which come from or go to its bulk. 2 of 2 independent searches ended within 0.01 J/m² of PET-MAD's lowest. r²SCAN+rVV10 relaxed 4 forms, and the lowest that kept both leads' crystals whole is given. The faces, their terminations and orientation, and the repeat were chosen, and not searched. The interfaces were kept sharp, so mixing and reaction weren't tried.", "resistance": "Landauer transmission at zero bias between two semi-infinite perfect crystals, from plane-wave PAW DFT in our DFT code, in r²SCAN, PBEsol and LAK (the meta-GGA of Lebeda, Aschebrock and Kümmel), all on one structure. The junction's potential comes from a slab of 300 atoms, with about 15 Å or more of each crystal, k-points that span 38 Å or more, a Gaussian smearing of 0.1 eV and no search for lower electronic states. Each crystal's potential comes from a bulk run of its own. The plane waves fade out smoothly around 450 eV in r²SCAN, 360 eV in PBEsol and 570 eV in LAK. The conductance per area, G, is averaged over the electrons' energies at 300 K, with the atoms at rest, and is summed over 74 inequivalent k-points in r²SCAN, on a fixed mesh of 12×12. With G₁ and G₂ the perfect crystals' ballistic conductances, the specific resistance is 1/G − (1/G₁ + 1/G₂)/2, a formula that takes the arriving electrons' directions to be randomised. 1 fΩ m² is 10⁻¹⁵ Ω m².", "adhesion": "The work of adhesion parts two materials. A bare lead is left with a perfect, pure face, for which any atoms come from or go to its bulk, and a film stays on its other side. The stack has the same layers from both ends, so only its upper side was parted. Each half keeps the stack's plane lattice, and was shaken and relaxed by r²SCAN+rVV10, with no search for reconstructions. The energies are single points with 22 k-points and 0.15 eV of smearing, extrapolated to none, each with a search for lower electronic states, which tries other magnetic orders in r²SCAN+rVV10 only. rev-vdW-DF2 and vdW-DF-cx use r²SCAN+rVV10's structures, scaled evenly to their own mean volume of the two leads."}, "checks_and_errors": {"resistance": "This method missed its lab check. On sharp joins of 27 pairs of elemental metals, the main method differed from the resistances measured in cold, mostly sputtered multilayers by a factor of 1.8 on average, with 16 too high, and several off by over threefold. A magnet counted by a quarter of the sum of its two spins' resistances. Without the 4 pairs that mix most in those samples the mean factor was 1.6. Where two pairs' measurements differ by over 75%, it ordered them rightly 83% of the time. Through a layer of h-BN it was many orders of magnitude under the one measurement, whose transferred sheet may not have been in clean contact. We found no usable measurement for a conducting liner, a residue or a compound's join. As a second code, SIESTA with TBtrans repeated 88 of our smaller junctions in PBEsol, on the same structures and by the same formula. Of those, 53 had a liner or residue, and 81 were drawn at random. It gave no result on 2 more. It hadn't finished 2 more. Our DFT code's whole resistance differed from SIESTA's by a median 1.9%, and by at most 17%.", "adhesion": "Works of adhesion missed our lab check, on 12 similar pairs, nearly all with Cu. Clean cells at 0 K differed from the measurements, most of which were made hot, by 99% of their size on average (10 too high).", "our_tests_of_these_stacks": "In 12 stacks, longer leads with refined k-points moved the resistance by under 4%, but by 9% through graphene. In eight, denser k-points moved the work by under 1%. Relaxing 4 Å more of each lead moved the work by up to 3%, and the resistance by up to 4% in six joins and by 5, 9 and 21% through three crystalline films. In 11 such stacks drawn at random, a search of twice the effort from another seed found a form over 0.01 J/m² lower once, by 0.08 J/m². The match matters more: Mo(001) | TiN(001) | Mo(001) had about three times the resistance and twice the adhesion with Mo[100] along TiN[110], atom for atom, as with their cube axes aligned, at 8:9 cells.", "limits": "The film has no vacancies or grain boundaries, and its atoms are at rest, so it lacks a real film's own resistivity, and its resistance needn't rise with its thickness. A real liner is often amorphous, off its formula or oxidised. A small repeat has no widely spaced misfit dislocations, and fixes the crystals' orientation and strain."}, "layers_in_r²SCAN+rVV10": {"lower Ru": {"crystal": "hcp", "surface_cells": 13, "principal_strains_in_the_plane_percent": [1.3, 1.3], "strain_along_the_normal_percent": -0.7}, "2H-TaS2": {"crystal": "2H", "surface_cells": 9, "principal_strains_in_the_plane_percent": [-1.2, -1.2], "height_from_its_lowest_atom_to_its_highest_A": 3.36, "mean_and_largest_distance_of_an_atom_from_its_crystal's_site_A": [0.11, 0.17], "least_angle_between_its_closest_rows_and_those_of_the_crystal_below_deg": 14}, "upper Ru": {"crystal": "hcp", "surface_cells": 13, "principal_strains_in_the_plane_percent": [1.3, 1.3], "strain_along_the_normal_percent": -0.7, "least_angle_between_its_closest_rows_and_those_of_the_crystal_below_deg": 14}, "atoms_added_to_the_lower_and_the_upper_lead's_perfect_face": [0, 0]}, "resistance": {"by_method": {"r²SCAN": {"specific_resistance_fOhm_m2": 6.01, "conductance_per_fOhm_m2": 0.1514, "perfect_crystal's_ballistic_conductance_per_fOhm_m2": 1.68, "percent_of_channels_reflected": 91.0, "change_in_the_resistance_on_every_other_k_point_percent": -5.0}, "PBEsol": {"specific_resistance_fOhm_m2": 5.01, "conductance_per_fOhm_m2": 0.1781, "perfect_crystal's_ballistic_conductance_per_fOhm_m2": 1.67, "percent_of_channels_reflected": 89.3, "change_in_the_resistance_on_every_other_k_point_percent": -3.8}, "LAK": {"specific_resistance_fOhm_m2": 6.86, "conductance_per_fOhm_m2": 0.1341, "perfect_crystal's_ballistic_conductance_per_fOhm_m2": 1.68, "percent_of_channels_reflected": 92.0, "change_in_the_resistance_on_every_other_k_point_percent": -5.9}}, "range_across_methods_as_percent_of_their_mean": 31.0, "what_it_adds_to_a_via_of_10_by_10_nm_in_r²SCAN_ohm": 60.1}, "adhesion": {"2H-TaS2 | upper Ru": {"work_of_adhesion_J_m2": {"r²SCAN+rVV10": 2.16, "rev-vdW-DF2": 1.89, "vdW-DF-cx": 2.12}, "work_functions_of_the_parted_faces_in_r²SCAN+rVV10_eV": {"lower half": 5.81, "upper half": 5.01}}}, "other_low_forms": [{"r²SCAN+rVV10_energy_over_the_given_form_J_m2": 0.013, "r²SCAN_specific_resistance_fOhm_m2": 6.15}], "with_copper_for_comparison": {"Cu(111) | one sheet of 2H-TaS2 | Cu(111)": {"specific_resistance_fOhm_m2": {"r²SCAN": 7.7, "PBEsol": 6.05, "LAK": 9.06}, "work_of_adhesion_J_m2": {"r²SCAN+rVV10": 1.54, "rev-vdW-DF2": 1.23, "vdW-DF-cx": 1.44}}}, "bonds_and_charges_in_r²SCAN+rVV10": {"lower Ru | 2H-TaS2": {"spacing_of_the_two_first_layers_A": 2.22, "their_ranges_of_heights_A": [0.07, 0.19], "pairs_of_the_two_materials": {"Ru-S": {"shortest_A": 2.34, "within_3.0_A": {"per_nm2": 21.4, "mean_A": 2.63}}, "Ru-Ta": {"shortest_A": 3.67}}, "atoms_at_the_interface": {"lower Ru": {"Ru": {"atoms": 13, "mean_bader_charge_e": 0.1}}, "2H-TaS2": {"S": {"atoms": 9, "mean_bader_charge_e": -1.0}}}}, "2H-TaS2 | upper Ru": {"spacing_of_the_two_first_layers_A": 2.22, "their_ranges_of_heights_A": [0.2, 0.07], "pairs_of_the_two_materials": {"S-Ru": {"shortest_A": 2.36, "within_3.0_A": {"per_nm2": 21.4, "mean_A": 2.62}}, "Ta-Ru": {"shortest_A": 3.78}}, "atoms_at_the_interface": {"2H-TaS2": {"S": {"atoms": 9, "mean_bader_charge_e": -1.01}}, "upper Ru": {"Ru": {"atoms": 13, "mean_bader_charge_e": 0.1}}}}, "the leads' deeper relaxed planes": {"lower Ru": {"Ru": {"atoms": 26, "mean_bader_charge_e": 0.02}}, "upper Ru": {"Ru": {"atoms": 26, "mean_bader_charge_e": 0.02}}}, "net_bader_charge_e_per_nm2": {"lower Ru": 2.2, "2H-TaS2": -4.4, "upper Ru": 2.2}}, "structure": {"about": "The relaxed slab. Its first 26 atoms and its next 26 are perfect crystal, which the lower and the upper lead continue.", "cell_A": [[9.8476, 0.0, 0.0], [-4.9238, 8.5283, 0.0], [0.0, 0.0, 38.0]], "atoms_A": [["Ru", 0.0, 0.0, 8.612], ["Ru", -0.758, 2.624, 8.612], ["Ru", -1.515, 5.248, 8.612], ["Ru", -2.273, 7.872, 8.612], ["Ru", 1.894, 1.968, 8.612], ["Ru", 1.136, 4.592, 8.612], ["Ru", 0.379, 7.216, 8.612], ["Ru", 4.545, 1.312, 8.612], ["Ru", 3.788, 3.936, 8.612], ["Ru", 3.03, 6.56, 8.612], ["Ru", 7.196, 0.656, 8.612], ["Ru", 6.439, 3.28, 8.612], ["Ru", 5.681, 5.904, 8.612], ["Ru", -3.788, 7.435, 6.5], ["Ru", 0.379, 1.531, 6.5], ["Ru", -0.379, 4.155, 6.5], ["Ru", -1.136, 6.779, 6.5], ["Ru", 3.03, 0.875, 6.5], ["Ru", 2.273, 3.499, 6.5], ["Ru", 1.515, 6.123, 6.5], ["Ru", 5.681, 0.219, 6.5], ["Ru", 4.924, 2.843, 6.5], ["Ru", 4.166, 5.467, 6.5], ["Ru", 3.409, 8.091, 6.5], ["Ru", 7.575, 2.187, 6.5], ["Ru", 6.818, 4.811, 6.5], ["Ru", -1.13, 6.771, 28.758], ["Ru", 3.036, 0.867, 28.758], ["Ru", 2.278, 3.491, 28.758], ["Ru", 1.521, 6.115, 28.758], ["Ru", 5.687, 0.211, 28.758], ["Ru", 4.93, 2.835, 28.758], ["Ru", 4.172, 5.459, 28.758], ["Ru", 3.415, 8.083, 28.758], ["Ru", 7.581, 2.179, 28.758], ["Ru", 6.823, 4.803, 28.758], ["Ru", -3.782, 7.427, 28.758], ["Ru", 0.385, 1.523, 28.758], ["Ru", -0.373, 4.147, 28.758], ["Ru", -2.267, 7.864, 30.869], ["Ru", 1.9, 1.96, 30.869], ["Ru", 1.142, 4.584, 30.869], ["Ru", 0.385, 7.208, 30.869], ["Ru", 4.551, 1.304, 30.869], ["Ru", 3.793, 3.928, 30.869], ["Ru", 3.036, 6.552, 30.869], ["Ru", 7.202, 0.648, 30.869], ["Ru", 6.445, 3.272, 30.869], ["Ru", 5.687, 5.896, 30.869], ["Ru", 0.006, -0.008, 30.869], ["Ru", -0.752, 2.616, 30.869], ["Ru", -1.509, 5.24, 30.869], ["Ru", -3.755, 7.468, 14.881], ["Ru", 0.331, 1.544, 14.881], ["Ru", -0.412, 4.167, 14.919], ["Ru", -1.113, 6.801, 14.921], ["Ru", 3.032, 0.939, 14.877], ["Ru", 2.231, 3.518, 14.88], ["Ru", 1.519, 6.09, 14.92], ["Ru", 5.685, 0.177, 14.883], ["Ru", 4.921, 2.844, 14.853], ["Ru", 4.218, 5.434, 14.875], ["Ru", 3.42, 8.045, 14.881], ["Ru", 7.517, 2.156, 14.876], ["Ru", 6.849, 4.836, 14.882], ["Ru", -0.001, 0.0, 12.841], ["Ru", -0.768, 2.628, 12.855], ["Ru", -1.513, 5.25, 12.867], ["Ru", -2.266, 7.879, 12.856], ["Ru", 1.885, 1.97, 12.84], ["Ru", 1.131, 4.595, 12.866], ["Ru", 0.377, 7.213, 12.868], ["Ru", 4.546, 1.313, 12.85], ["Ru", 3.786, 3.934, 12.849], ["Ru", 3.029, 6.55, 12.855], ["Ru", 7.197, 0.648, 12.841], ["Ru", 6.435, 3.282, 12.85], ["Ru", 5.685, 5.91, 12.84], ["Ru", -3.783, 7.444, 10.727], ["Ru", 0.368, 1.533, 10.727], ["Ru", -0.385, 4.157, 10.728], ["Ru", -1.135, 6.783, 10.728], ["Ru", 3.029, 0.879, 10.723], ["Ru", 2.264, 3.501, 10.725], ["Ru", 1.514, 6.12, 10.727], ["Ru", 5.682, 0.213, 10.725], ["Ru", 4.922, 2.844, 10.722], ["Ru", 4.167, 5.467, 10.723], ["Ru", 3.41, 8.082, 10.727], ["Ru", 7.57, 2.186, 10.724], ["Ru", 6.82, 4.817, 10.725], ["S", 0.065, 7.671, 16.991], ["S", 3.355, 7.631, 17.183], ["S", -3.359, 7.61, 17.182], ["S", -1.748, 4.74, 16.99], ["S", 1.698, 4.633, 16.991], ["S", 4.881, 4.766, 17.14], ["S", 6.622, 1.916, 17.143], ["S", 0.016, 1.805, 17.184], ["S", 3.284, 1.834, 17.143], ["Ta", 4.935, 0.948, 18.722], ["Ta", 8.201, 0.945, 18.775], ["Ta", 1.652, 0.952, 18.774], ["Ta", -1.609, 6.647, 18.558], ["Ta", 1.647, 6.596, 18.558], ["Ta", 4.933, 6.62, 18.772], ["Ta", 6.563, 3.789, 18.721], ["Ta", -0.025, 3.802, 18.558], ["Ta", 3.289, 3.779, 18.722], ["S", 0.043, 7.507, 20.153], ["S", 3.215, 7.473, 20.283], ["S", -3.154, 7.565, 20.283], ["S", -1.597, 4.802, 20.152], ["S", 1.568, 4.734, 20.152], ["S", 4.959, 4.724, 20.353], ["S", 6.546, 1.872, 20.355], ["S", -0.047, 2.006, 20.283], ["S", 3.282, 1.922, 20.355], ["Ru", -2.322, 7.819, 22.505], ["Ru", 1.924, 1.927, 22.468], ["Ru", 1.17, 4.613, 22.475], ["Ru", 0.348, 7.216, 22.475], ["Ru", 4.53, 1.295, 22.464], ["Ru", 3.799, 3.951, 22.463], ["Ru", 3.026, 6.624, 22.504], ["Ru", 7.221, 0.684, 22.469], ["Ru", 6.466, 3.255, 22.465], ["Ru", 5.649, 5.891, 22.468], ["Ru", -4.916, 8.519, 22.529], ["Ru", -0.683, 2.588, 22.506], ["Ru", -1.495, 5.203, 22.475], ["Ru", -1.131, 6.762, 24.527], ["Ru", 3.048, 0.862, 24.509], ["Ru", 2.28, 3.485, 24.506], ["Ru", 1.516, 6.121, 24.527], ["Ru", 5.693, 0.214, 24.506], ["Ru", 4.931, 2.835, 24.493], ["Ru", 4.164, 5.453, 24.508], ["Ru", 3.41, 8.097, 24.534], ["Ru", 7.582, 2.191, 24.51], ["Ru", 6.819, 4.805, 24.506], ["Ru", -3.789, 7.414, 24.534], ["Ru", 0.401, 1.521, 24.535], ["Ru", -0.362, 4.15, 24.527], ["Ru", -2.264, 7.858, 26.644], ["Ru", 1.908, 1.958, 26.646], ["Ru", 1.149, 4.585, 26.641], ["Ru", 0.384, 7.211, 26.642], ["Ru", 4.555, 1.303, 26.642], ["Ru", 3.793, 3.925, 26.642], ["Ru", 3.033, 6.553, 26.644], ["Ru", 7.202, 0.654, 26.646], ["Ru", 6.445, 3.274, 26.642], ["Ru", 5.684, 5.89, 26.646], ["Ru", -4.916, 8.52, 26.653], ["Ru", -0.745, 2.619, 26.645], ["Ru", -1.509, 5.235, 26.641]]}, "run_times": ["r²SCAN+rVV10 relaxation of a bulk crystal, in our DFT code, 2 runs (2 to 6 atoms): 8 to 19 s each on 8 vCPUs (AMD EPYC).", "r²SCAN+rVV10 relaxation of the bulk crystals on their common plane lattice, in our DFT code (6 atoms): 27 s on 8 vCPUs (AMD EPYC).", "search for the stack's forms with the learned potentials PET-MAD-XS and PET-MAD, 2 runs (157 atoms): 1,242 to 1,414 s each on 16 vCPUs (AMD EPYC).", "r²SCAN+rVV10 relaxation of the stack, in our DFT code, 4 runs (156 to 157 atoms): 35 to 71 s each on one H200.", "r²SCAN+rVV10 single point of a strained bulk crystal, in our DFT code (2 atoms): 17 s on 8 vCPUs (AMD EPYC).", "r²SCAN+rVV10 single point, in our DFT code, 4 runs (65 to 157 atoms): 46 to 106 s each on one H200.", "r²SCAN+rVV10 relaxation of one of the parted halves, in our DFT code, 2 runs (65 to 92 atoms): 12 to 22 s each on one H200.", "rev-vdW-DF2 relaxation of a bulk crystal, in our DFT code (2 atoms): 6 s on 16 vCPUs (AMD EPYC).", "rev-vdW-DF2 single point, in our DFT code, 3 runs (65 to 157 atoms): 22 to 56 s each on one H200.", "vdW-DF-cx relaxation of a bulk crystal, in our DFT code (2 atoms): 7 s on 16 vCPUs (AMD EPYC).", "vdW-DF-cx single point, in our DFT code, 3 runs (65 to 157 atoms): 24 to 49 s each on one H200.", "r²SCAN transmission in our DFT code, 2 runs (300 atoms): 182 to 202 s each on one H200.", "PBEsol transmission in our DFT code (300 atoms): 162 s on one H200.", "LAK transmission in our DFT code (300 atoms): 216 s on one H200."]}